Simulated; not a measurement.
{"material": "amorphous In₂O₃", "defect": "electrons trapped by the film itself, singly and as a closed-shell pair", "method": "These results are calculated by density functional theory, in the hybrid HSE06 unless a key names another functional. The film is modelled by 6 periodic cells, with no surface, which were chosen from 8 for a low energy and a wide gap. First the learned potential PET-MAD-S 1.6 quenched them from the melt at about 60 K/ps, with springs to keep hot anions from pairing. r²SCAN then aged each by keeping whichever of over 100 local disturbances lowered it, and r²SCAN+rVV10 relaxed it to zero stress. Plain r²SCAN then relaxed its atoms once more. Each site is one cell, with the deepest trap that was found in it at each charge. A pair can lie elsewhere than a single carrier, or switch several bonds, so U needn't be one trap's. Our plane-wave PAW DFT code relaxed each charge at fixed volume and spin, first in r²SCAN (500 eV) from distorted starts and from the neighbouring charges' structures, and then in HSE06 (450 eV) from the best of those, at the k-point (¼, ¼, ¼), with Γ too for the band edges. Spin–orbit coupling and zero-point motion are left out. Charged cells have Kumagai and Oba's correction, and vertical levels that of Gake et al., both in our own code, with the film's dielectric constants from perturbation theory in r²SCAN, at Γ in one to three of its cells.", "known_error": "In our tests, mostly on vacancies, H and main-group guests in oxides and nitrides, a site's thermodynamic level in HSE06 moved by 0.05 eV in VASP at the same structures (root mean square), by 0.2 in a cell four times as large, and by 0.2 with 60% more starts, which moved a mean of six sites by 0.1. Most hardly moved, and a few by 1 eV or more. Those starts moved HSE06's vertical levels by 0.4 eV, and formation energies in both HSE06 and r²SCAN by 0.2, apart from two sites in Si₃N₄. Where we compared them, HSE06's gaps of such cells lay from about 1.5 eV under measured ones (SiO₂ and AlN) to about 1 over (Nb₂O₅), so whether a level near an edge is in a real film's gap isn't settled.", "check_against_measurements": "In HSE06, eleven vertical levels in amorphous oxides were 0.9 eV from measured absorption, photoemission and detrapping energies (root mean square), which misses our bar of 0.6, though an absorption also has the attraction that these leave out. The error in a change was 1.2 eV, against 2.1 for predicting none. HSE06's thermodynamic levels in two silicate glasses failed against redox potentials in melts: under 80% of pairs were in order, and changes were worse than predicting none. A melt compensates each charge and these cells don't, and the errors follow the defect's charge, by about 1 eV for each unit.", "definitions": "A level is the Fermi level at which two relaxed charges are equal in energy, whatever barrier lies between them. A vertical level keeps the atoms of its first charge, and has no attraction between electron and hole. Each method's edges are its own highest filled and lowest empty levels of the same cell with nothing added. They can be tail states, and they and the film's own traps can lie on the miscoordinated atoms that a fast quench leaves. U is the level at which a charge gains an electron less that at which it loses one. A carrier counts as spread if under about half of it lies in a sphere of 15 atoms' volume. So small a cell can't hold a shallow, hydrogen-like state. A state with no unpaired electron is spin-restricted. Each method has its own state of each charge, which is the lowest that it found, except that one with a spread carrier has to be 0.7 eV lower to count. Charges that weren't tried can be lower, as the film itself can trap further carriers. A bond is any contact within 0.45 Å of the covalent radii's sum that no third atom bridges at over 80°. An atom's spin or share is that in its Voronoi cell.", "charges_tried": ["0", "−1", "−2"], "site": "4 of 6", "the_host_cells_atoms_by_number_of_bonds_in_r2scan": {"In": {"5": 16, "6": 25, "7": 1}, "O": {"3": 15, "4": 48}}, "structure_before_relaxing_made_from_the_r2scan_host": {"lattice_angstrom": [[11.065, -0.025, -0.082], [-0.024, 11.405, -0.085], [-0.082, -0.088, 11.053]], "positions_angstrom": {"In1": [8.84, 1.53, 5.08], "In2": [5.05, 3.74, 8.71], "In3": [10.46, 8.5, 9.75], "In4": [7.04, 4.01, 0.15], "In5": [0.55, 2.25, 2.66], "In6": [8.77, 4.31, 2.78], "In7": [9.03, 1.55, -0.04], "In8": [5.13, 9.48, 7.34], "In9": [0.95, 8.67, 1.76], "In10": [2.78, 7.56, 5.02], "In11": [10.3, 5.1, -0.12], "In12": [3.5, 0.3, 2.47], "In13": [4.04, 6.33, 2.35], "In14": [6.45, 11.08, 4.79], "In15": [0.79, 10.84, 4.86], "In16": [10.57, 0.5, 8.07], "In17": [8.68, 9.42, 6.64], "In18": [0.68, 5.56, 2.95], "In19": [6.05, 3.69, 5.42], "In20": [9.14, 5.66, 5.47], "In21": [1.12, 0.3, 11.08], "In22": [3.44, 1.23, 5.98], "In23": [7.94, 6.73, 8.48], "In24": [7.13, 9.77, 10.16], "In25": [9.36, 10.49, 2.14], "In26": [3.61, 3.4, 1.03], "In27": [8.83, 3.24, 8.22], "In28": [1.51, 9.59, 7.67], "In29": [0.26, 3.2, 5.63], "In30": [6.09, 9.17, 1.9], "In31": [4.16, 6.69, 7.74], "In32": [2.34, 1.89, 8.66], "In33": [6.37, 7.32, 4.93], "In34": [6.74, 1.19, 2.37], "In35": [3.03, 4.42, 5.59], "In36": [4.85, 0.81, 10.42], "In37": [8.91, 7.4, 1.44], "In38": [6.61, 1.07, 7.85], "In39": [2.28, 6.29, -0.33], "In40": [5.52, 6.6, 10.56], "In41": [0.46, 5.95, 7.73], "In42": [3.27, 9.35, 10.58], "O43": [2.46, 5.11, 1.43], "O44": [6.79, 9.26, 5.71], "O45": [5.92, 10.83, 8.83], "O46": [1.77, 0.32, 7.19], "O47": [2.2, 1.81, 1.49], "O48": [1.46, 8.16, 10.7], "O49": [3.85, 5.66, 9.51], "O50": [8.24, 0.14, 3.56], "O51": [5.25, 4.88, 1.05], "O52": [11.07, 9.81, 3.15], "O53": [3.38, 8.84, 8.47], "O54": [11.06, 6.64, 1.18], "O55": [1.44, 3.82, 3.94], "O56": [8.21, 5.45, 1.16], "O57": [10.47, 10.43, 6.42], "O58": [7.01, 3.02, 7.22], "O59": [8.24, 7.32, 6.39], "O60": [6.63, 5.13, 9.47], "O61": [3.58, 2.87, 10.08], "O62": [9.71, 6.15, 3.46], "O63": [7.8, 11.31, 0.62], "O64": [2.48, 11.9, 4.15], "O65": [3.86, 5.81, 4.33], "O66": [0.76, 5.15, 9.63], "O67": [1.99, 7.34, 3.07], "O68": [10.56, 0.79, 1.21], "O69": [7.02, 8.07, 0.27], "O70": [0.31, 10.41, 9.38], "O71": [11.19, 5.28, 5.73], "O72": [10.65, 3.9, 1.74], "O73": [10.04, 2.18, 6.87], "O74": [2.97, 0.06, 9.98], "O75": [0.15, 7.96, 7.95], "O76": [4.93, 11.21, 6.18], "O77": [8.68, 1.02, 8.98], "O78": [7.92, 2.69, 1.58], "O79": [5.33, 7.76, 3.17], "O80": [5.12, 10.16, 11.28], "O81": [4.01, 7.57, 0.57], "O82": [4.88, 1.68, 1.44], "O83": [0.49, 1.75, 9.63], "O84": [9.27, 5.19, 7.66], "O85": [5.41, 10.93, 2.96], "O86": [4.22, 2.85, 4.88], "O87": [8.98, 3.46, 10.27], "O88": [7.91, 0.17, 6.43], "O89": [4.85, 4.81, 6.9], "O90": [4.44, 1.85, 7.85], "O91": [9.27, 6.75, 10.09], "O92": [8.03, 8.84, 2.69], "O93": [10.06, 9.13, 0.68], "O94": [2.37, 6.24, 6.73], "O95": [9.25, 3.55, 4.64], "O96": [10.9, 1.33, 4.36], "O97": [4.63, 7.86, 6.05], "O98": [5.95, 7.7, 8.6], "O99": [6.3, 2.27, 9.95], "O100": [6.77, 1.96, 4.41], "O101": [7.1, 5.35, 4.65], "O102": [8.53, 9.07, 8.74], "O103": [2.01, 3.03, 6.82], "O104": [2.29, 10.34, 1.26], "O105": [1.96, 9.29, 5.66]}}, "gap_in_hse06_ev": 2.11, "gap_in_r2scan_ev": 1.12, "levels": [{"charges": "0/−1", "above_valence_edge_in_hse06_ev": null, "below_conduction_edge_in_hse06_ev": null, "notes_on_hse06": ["Here there is no value, as a carrier is spread over the cell at charge −1."]}, {"charges": "−1/−2", "above_valence_edge_in_hse06_ev": null, "below_conduction_edge_in_hse06_ev": null, "notes_on_hse06": ["Here there is no value, as a carrier is spread over the cell at charge −1 and −2."]}, {"charges": "0/−2", "above_valence_edge_in_hse06_ev": null, "below_conduction_edge_in_hse06_ev": null, "notes_on_hse06": ["Here there is no value, as a carrier is spread over the cell at charge −2."]}], "states_in_hse06": [{"charge": "0", "unpaired_electrons": 0, "lowest_of_the_charges_tried_at_fermi_levels": "throughout the gap", "unpaired_electrons_tried_in_either_method": [0], "starts": {"HSE06": 1, "r²SCAN": 1}, "largest_force_ev_per_angstrom": 0.044}, {"charge": "−1", "unpaired_electrons": 1, "carriers": "some spread over the cell", "atoms_with_most_spin": [{"atom": "In26", "spin": 0.02, "bonds": "O at 2.05, O at 2.10, O at 2.17, O at 2.19, O at 2.20 Å"}], "unpaired_electrons_tried_in_either_method": [1], "starts": {"HSE06": 6, "r²SCAN": 12}, "largest_force_ev_per_angstrom": 0.007, "relaxed_positions_of_atoms_that_moved_over_0.15_angstrom": {"O76": [4.82, 11.12, 6.11]}}, {"charge": "−2", "unpaired_electrons": 0, "carriers": "some spread over the cell", "unpaired_electrons_tried_in_either_method": [0], "starts": {"HSE06": 1, "r²SCAN": 26}, "largest_force_ev_per_angstrom": 0.04, "relaxed_positions_of_atoms_that_moved_over_0.15_angstrom": {"In7": [9.03, 1.61, 0.12], "In12": [3.54, 0.18, 2.35], "In24": [7.62, 10.11, 10.06], "In37": [8.81, 7.49, 1.17], "In38": [6.39, 1.04, 7.82], "In40": [5.55, 6.76, 10.42], "O45": [5.93, 10.8, 8.99], "O54": [10.93, 6.7, 1.22], "O62": [9.82, 6.05, 3.57], "O63": [7.72, 11.38, 0.8], "O69": [6.99, 8.36, 0.06], "O71": [11.16, 5.14, 5.88], "O73": [9.96, 2.15, 7.01], "O77": [8.73, 0.48, 9.37], "O80": [4.74, 10.34, 11.62], "O93": [9.98, 9.26, 0.54], "O98": [5.97, 7.63, 8.43], "O102": [8.63, 8.98, 8.61], "O104": [2.1, 10.33, 1.22]}}]}